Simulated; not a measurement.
{"formula": "Ca4ScTa3N8", "space_group": "R-3m", "property": "band gap", "method": {"name": "HSE06, without phonons or spin–orbit coupling, but for the values that name the coupling", "program": "dft", "known_error": "In our tests HSE06 closed several narrow gaps, of up to 0.3 eV, and an optical one of 0.75 eV. A zero can also be false where the real crystal has a lower symmetry."}, "notes": ["The calculation keeps the crystal's symmetry, so it could miss a gap that needs orbitals or charges to order, or atoms to pair."], "values": {"band_gap_eV": 0.0, "band_gap_with_spin_orbit_eV": 0.0}, "structure": {"cell": {"a": 6.384, "c": 16.579}, "sites": [["Ca", "3a", 0, 0, 0], ["Ca", "9e", 0.5, 0, 0], ["Sc", "3b", 0, 0, 0.5], ["Ta", "9d", 0.5, 0, 0.5], ["N", "6c", 0, 0, 0.2375], ["N", "18h", 0.161, 0.839, 0.0967]], "relaxed_in": "r²SCAN", "starting_structure": "a calculated one from the Alexandria database"}, "ground_state": {"method": "r²SCAN", "program": "dft", "energy_above_hull_meV_per_atom": 19, "band_gap_eV": 0.0, "band_gap_with_spin_orbit_eV": 0.0, "magnetic_order": "none"}, "notes_on_the_results": {"notes": ["When HSE06 is made self-consistent with spin–orbit coupling, there is still no gap.", "The remaining notes are on the crystal's structure and ground state.", "The ground state's Fermi level lies about 1.3 eV above a gap of about 0.5 eV, with 2 electrons between them for every 16 atoms."]}, "run_times": {"this_property": ["HSE06 single point with band energies (16 atoms, 108 k-points, bands at 6 k-points): 39 s on 16 vCPUs (AMD EPYC).", "HSE06 single point (16 atoms, 108 k-points): 19 s on 16 vCPUs (AMD EPYC).", "r²SCAN+SOC single point with band energies (16 atoms, 162 k-points, with a search for the band edges over many further k-points): 33 s on 16 vCPUs (AMD EPYC).", "HSE06+SOC single point with band energies (16 atoms, 108 k-points, bands at 3 k-points): 1.9 min on 32 vCPUs (AMD EPYC).", "Together these used 83 vCPU-minutes."]}}